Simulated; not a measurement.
{"film": "amorphous In–Ga–Zn oxide (In:Ga:Zn = 2:1:1)", "defect": "one H in an oxygen vacancy", "method": "Plane-wave PAW DFT in VASP 6.6.1, with the potentials In_d, Ga_d_GW, Zn, O and H, at 450 eV, in a periodic amorphous cell of about 72 metal atoms, made self-consistent at the one k-point (¼, ¼, ¼). Each run begins with a rough one in PBEsol, which in a charged cell gives a BRMIX warning, as it starts from neutral atoms. Every run is a single point at a structure that r²SCAN relaxed in our DFT code, in a cell that a learned potential had quenched. A defect's structure is a minimum from a search about one site. It needn't be the lowest there, nor its charge the stable one. The cell has one defect for about 100 O, and a uniform background cancels any charge. Its O are matched to the perfect film's by the least movement, which also names any vacant site, and a distance from the defect is from the nearest of that site and its H. r²SCAN and LAK are meta-GGAs, and HSE06 is a screened hybrid. A quadrupole coupling, as NMR sees it, is C_Q = eQV_zz/h, where V_zz is the largest principal value in size of the electric field gradient at the nucleus, with the atoms at rest and no spin. η is that tensor's asymmetry, from 0 to 1, and near 1 the sign of C_Q means little. Q is 2.85783 for ²H, −25.58 for ¹⁷O, 772 for ¹¹⁵In, 107 for ⁷¹Ga and 122 for ⁶⁷Zn, in mb (Pyykkö, Mol. Phys. 116, 1328, 2018), the last good to 8%. The cores are frozen, so their polarisation is left out. The atoms described are any H, any hydroxyl's O, the nearest metal to any H on metal and, where electrons are trapped, the nearby metal or pair of metals whose spheres gain most s electrons in r²SCAN. Beside an H, those must also match the metals that hold the electrons in our DFT code. If that leaves no O or no metal, the most changed one is added, which is that within 4 Å whose 1s level the defect moves most, up or down. In, Ga and Zn count as bonded to O within 2.65, 2.35 and 2.5 Å, and to H within 2.45, 2.2 and 2.25, and H to O within 1.3.", "film's_making": "The film is modelled by 8 cubic, periodic and stoichiometric cells of 171 atoms, with no surface and no hydrogen of their own. A learned potential cooled each from a melt, at 10 K/ps from 1,900 to 700 K, at no pressure. r²SCAN relaxed the cells to zero pressure, though a cube keeps a shear stress of about 1 GPa, and aged them: it put a vacancy (neutral, and +2) or a proton at each O, or a hydride beside each metal atom, relaxed, undid that and relaxed again, and kept any form that was over 0.04 eV lower with no O–O or metal–metal bond. A wider search can still find lower ones. A sputtered or ALD film isn't made so, and its structure may differ.", "known_errors": "Against PySCF's r²SCAN with all electrons in 11 small molecules, the gradients at In, Ga and Zn were on average 10 to 12% too small with the usual potentials, and 2 to 4% with semicore ones, which free the next s and p shells. With either they were about 4% too small at O, and 3% too large at H. In four cells of amorphous InGaZnO₄, semicore potentials raised In's by 10%, Ga's by 9% and Zn's by 4%. No value here is corrected for that. In five defects' cells with the usual potentials, a cutoff of 600 eV or four k-points moved an element's in r²SCAN by under 1% on average. No larger cell was tried, and no second code has repeated a film.", "lab_check": "Against seven measured couplings of Zn, Ga and O in crystalline oxides and hydroxides, r²SCAN's median miss was 20%, which misses our bar of 15%, LAK's 20% and HSE06's 18%. r²SCAN's were 20 to 26% too small at three Ga, 43% at the one Zn, and up to 17% too large at three O. With semicore potentials, which we tried afterwards, its median miss was 18%. We found none at In or H, or in a film.", "series": "Quadrupole couplings: single H atoms in oxygen vacancies in amorphous In–Ga–Zn oxide (In:Ga:Zn = 2:1:1)", "cell": {"name": "cell 2, site 155", "atoms_with_no_defect": "In36 Ga18 Zn18 O99", "side_Å": 13.01, "film's_density_g/cm³": 6.1}, "charge": "−1", "hydrogen_is": "H on metal", "metals_about_the_vacant_site_in_the_perfect_film": "In2GaZn", "atoms_within_4_Å_of_the_defect_or_described_below,_by_their_numbers_in_this_cell,_xyz_in_Å": "the vacant site: 1.58 -0.13 -2.43; H 170: 0.00 0.00 0.00; Ga 46: 2.26 0.01 -3.86; In 34: 1.58 0.66 -0.23; In 15: -0.11 0.70 -2.93; O 120: 2.02 -2.03 -3.65; Zn 62: 0.82 -2.27 -2.04; O 140: -1.78 -1.52 0.77; Zn 66: -2.26 -0.63 -0.92; O 78: 1.03 -2.30 -0.02; O 125: 0.32 2.25 -1.36; O 103: 3.98 0.67 -3.47; O 130: -0.93 -1.21 -2.28; O 143: 3.41 -0.46 -0.41; O 133: 1.69 1.54 1.73; Ga 49: -1.24 -0.96 2.40; O 147: -0.07 -0.70 -4.79; Zn 70: 4.33 0.84 -1.62; O 97: -2.18 1.15 -1.85; Ga 47: -1.47 2.57 -0.91; O 94: -1.69 2.50 0.88; O 158: 0.51 -1.04 3.00; O 151: 3.11 2.24 -0.78; Zn 71: 0.14 2.92 1.54; O 127: 2.07 0.48 -5.70; In 3: -0.85 -3.34 0.16; Ga 41: 2.48 -2.37 1.00; O 76: 1.56 3.10 -3.99; Ga 36: 0.90 -2.71 -5.08; In 8: 1.89 3.60 -1.91; O 128: -2.17 0.51 3.11; O 157: -1.14 1.95 -4.29; O 123: 4.79 -2.38 -2.58; Zn 67: 3.44 -3.49 -3.49; O 132: 3.28 -0.99 2.06", "about_this_form": ["A wider search in r²SCAN has since found a lower form at this site and charge.", "In r²SCAN this form's highest filled level lies over the conduction edge or within 0.3 eV of it, so in a larger cell the band may take its electrons.", "Its H is bonded as at charge +1, and metals nearby trap the two further electrons. Except in Ga-rich films with no In, such forms nearly always lie over their site's form at +1 in HSE06, even with the Fermi level at the conduction edge."], "nuclei": [{"nucleus": "²H of atom 170", "is": "an H on metal", "neighbours_(and_how_many_O_each_metal_has)": "In at 1.73 Å (4 O); nearest O at 2.47 and 2.52 Å", "C_Q_MHz": {"r²SCAN": 0.06, "LAK": 0.063, "HSE06": 0.061}, "η": {"r²SCAN": 0.09, "LAK": 0.09, "HSE06": 0.09}}, {"nucleus": "¹⁷O of atom 125", "is": "the most changed O within 4 Å", "neighbours_(and_how_many_O_each_metal_has)": "Ga at 1.87 Å (4 O), In at 2.14 Å (6 O), In at 2.24 Å (5 O), In at 2.32 Å (4 O)", "from_the_defect_Å": 2.65, "in_the_perfect_film": "Ga at 1.92 Å (4 O), In at 2.21 Å (6 O), In at 2.24 Å (6 O), In at 2.28 Å (6 O)", "moved_from_there_Å": 0.34, "in_the_perfect_film_in_r²SCAN": {"C_Q_MHz": -1.65, "η": 0.52}, "C_Q_MHz": {"r²SCAN": -2.33, "LAK": -2.21, "HSE06": -2.44}, "η": {"r²SCAN": 0.86, "LAK": 0.79, "HSE06": 0.8}}, {"nucleus": "¹¹⁵In of atom 34", "is": "the nearest metal to an H on metal", "neighbours": "O at 2.14, 2.15, 2.26 and 2.32 Å; H at 1.73 Å; nearest metal Zn at 3.08 Å", "from_the_defect_Å": 1.73, "in_the_perfect_film": "O at 2.16, 2.16, 2.17, 2.23, 2.24 and 2.29 Å; nearest metal Zn at 2.99 Å", "moved_from_there_Å": 0.26, "in_the_perfect_film_in_r²SCAN": {"C_Q_MHz": 133, "η": 0.68}, "C_Q_MHz": {"r²SCAN": -420, "LAK": -415, "HSE06": -439}, "η": {"r²SCAN": 0.19, "LAK": 0.19, "HSE06": 0.2}}, {"nucleus": "⁷¹Ga of atom 46", "is": "a metal with a share of the trapped electrons", "neighbours": "O at 1.88, 1.91 and 2.06 Å; nearest metal In at 2.65 Å", "from_the_defect_Å": 1.59, "in_the_perfect_film": "O at 1.86, 1.87, 1.91 and 1.91 Å; nearest metal Zn at 3.02 Å", "moved_from_there_Å": 0.53, "s_electrons_gained_in_r²SCAN": 0.13, "in_the_perfect_film_in_r²SCAN": {"C_Q_MHz": 21.1, "η": 0.31}, "C_Q_MHz": {"r²SCAN": 16.7, "LAK": -17.4, "HSE06": 17.3}, "η": {"r²SCAN": 0.92, "LAK": 0.97, "HSE06": 0.95}}, {"nucleus": "¹¹⁵In of atom 15", "is": "a metal with a share of the trapped electrons", "neighbours": "O at 2.11, 2.18, 2.24, 2.33 and 2.38 Å; nearest metal Ga at 2.65 Å", "from_the_defect_Å": 1.95, "in_the_perfect_film": "O at 2.07, 2.13, 2.16, 2.17, 2.21 and 2.33 Å; nearest metal Ga at 3.00 Å", "moved_from_there_Å": 0.22, "s_electrons_gained_in_r²SCAN": 0.09, "in_the_perfect_film_in_r²SCAN": {"C_Q_MHz": 200, "η": 0.63}, "C_Q_MHz": {"r²SCAN": -166, "LAK": -181, "HSE06": -182}, "η": {"r²SCAN": 0.52, "LAK": 0.49, "HSE06": 0.52}}], "other_atoms_within_4_Å": {"columns": "the atom (and its neighbours), its distance from the defect in Å, C_Q in MHz in the perfect film in r²SCAN, the same here in r²SCAN, LAK and HSE06, and η here in r²SCAN", "rows": ["O 120 (Ga2Zn2) 2.30 -2.50 2.01 2.01 2.02 0.29", "Zn 62 (4 O, was 5 O) 2.30 26.4 -14.1 -14.3 -14.7 0.04", "O 140 (InGaZn) 2.47 5.86 5.73 5.41 5.91 0.51", "Zn 66 (4 O) 2.52 20.2 23.0 23.4 23.1 0.24", "O 78 (InGaZn, was In2GaZn) 2.52 4.81 5.79 5.50 5.93 0.46", "O 103 (InGaZn) 2.73 4.68 5.13 4.81 5.37 0.58", "O 130 (In2Zn2) 2.74 -1.04 -1.51 -1.46 -1.41 0.77", "O 143 (In2GaZn) 2.74 -1.94 -3.22 -3.12 -3.34 0.26", "O 133 (In3Zn) 2.86 -2.50 -2.87 -2.73 -2.99 0.17", "Ga 49 (4 O) 2.87 14.7 -15.5 -15.6 -16.3 0.95", "O 147 (In2Ga2, was In2Ga) 2.93 3.57 -2.24 -2.12 -2.43 0.49", "Zn 70 (4 O) 3.03 24.3 22.1 22.5 22.4 0.85", "O 97 (InGaZn2) 3.08 2.57 2.59 2.48 2.61 0.82", "Ga 47 (4 O) 3.10 19.4 13.4 13.3 13.7 0.51", "O 94 (InGaZn) 3.14 5.42 5.62 5.13 5.86 0.78", "O 158 (In2Ga) 3.22 5.12 4.90 4.59 5.15 0.80", "O 151 (In3Zn) 3.27 2.07 1.12 0.92 1.22 0.87", "Zn 71 (4 O) 3.30 15.9 19.5 19.8 20.0 0.89", "O 127 (Ga3) 3.37 4.89 4.24 4.00 4.45 0.69", "In 3 (5 O) 3.45 -290 252 247 265 0.51", "Ga 41 (4 O) 3.57 19.7 -23.0 -23.1 -24.0 0.76", "O 76 (In3) 3.58 4.04 4.06 3.72 4.35 0.54", "Ga 36 (5 O, was 4 O) 3.76 -22.7 12.2 12.2 12.6 0.82", "In 8 (6 O) 3.78 -246 -221 -218 -234 0.16", "O 128 (In3Ga) 3.83 2.51 2.93 2.73 3.10 0.70", "O 157 (In3Zn) 3.89 -1.50 -1.52 -1.39 -1.61 0.74", "O 123 (In2Zn) 3.92 5.14 5.30 4.95 5.52 0.74", "Zn 67 (4 O) 3.98 -14.7 -12.5 -12.7 -12.9 0.95", "O 132 (In2Ga2) 3.99 -2.52 -2.99 -2.92 -3.01 0.38"]}, "run_times": ["r²SCAN ground state, with core levels and field gradients, in VASP, 2 runs (171 atoms): 487 to 926 s each on 16 vCPUs (AMD EPYC).", "LAK ground state, with core levels and field gradients, in VASP (171 atoms): 790 s on 16 vCPUs (AMD EPYC).", "HSE06 ground state, with core levels and field gradients, in VASP (171 atoms): 2,801 s on 16 vCPUs (Intel Xeon)."]}